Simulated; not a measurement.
{"formula": "GeO2", "space_group": "P4_2/mnm", "property": "relaxed structure and ground state", "method": {"name": "PBE0", "program": "dft", "in_general": "The crystal is relaxed with density functional theory in a plane-wave PAW code, using PBE0, a hybrid functional with a quarter of exact exchange, with spin. DFT starts from a learned potential's guess (PET-MAD or PET-OMat) where that lies near the starting structure, and from the starting structure too where the guess goes far. A few collinear magnetic orders are tried wherever a moment survives, and the relaxation keeps the starting symmetry unless such an order lowers it. All this is at 0 K, for perfectly ordered crystals, without zero-point energy, spin–orbit coupling, a Hubbard U or long-range dispersion forces. Here r²SCAN relaxes each crystal first and searches its magnetic orders. PBE0 then relaxes it again on a coarser k-mesh, and its energy is corrected to the usual mesh by the change that r²SCAN shows between the two. In HSE06, where we tested it, that leaves an error of about 2 meV per atom in an insulator, and up to 20 in a metal. Where both functionals give a crystal no moments and a gap of over 0.15 eV, and r²SCAN shows that the coarser mesh displaces its structure, that is corrected in the same way.", "caveats": ["PBE0 is meant for wide gaps. In our tests, those that it put under 5 eV were 0.5 eV too wide on average, though ZnO's and AgCl's were a little too narrow."]}, "values": {"volume_Å3_per_atom": 9.27, "density_g_per_cm3": 6.25, "formation_energy_eV_per_atom": -1.7, "band_gap_eV": 4.55, "least_direct_gap_eV": 4.55, "magnetic_order": "none"}, "structure": {"cell": {"a": 4.407, "c": 2.863}, "sites": [["Ge", "2a", 0, 0, 0], ["O", "4f", 0.3064, 0.3064, 0]], "relaxed_in": "PBE0", "starting_structure": "a measured one from the Crystallography Open Database", "before_relaxation": {"space_group": "P4_2/mnm", "cell": {"a": 4.397, "c": 2.863}, "sites": [["Ge", "2a", 0, 0, 0], ["O", "4f", 0.3063, 0.3063, 0]]}}, "measured": ["Measured at an unlisted temperature: a = 4.397 Å and c = 2.863 Å (Haines et al., Physics and Chemistry of Minerals, 2000; COD 9006849). The relaxed volume is 0.5% larger. In the measured cell, the relaxed fractional coordinates put every atom within 0.01 Å of its measured place."], "notes_on_the_results": {"notes": ["Relaxed GeO₂: space group P4_2/mnm, 6 atoms in the primitive cell, 9.27 Å³ per atom, 6.25 g/cm³", "Neighbours: Ge has 6 O (4 at 1.87 and 2 at 1.91 Å) [GeO₆ octahedron, angles 80 to 100°]. O has 3 Ge (2 at 1.87 and 1 at 1.91 Å). The shortest Ge–Ge distance is 2.86 Å.", "Formation energy: −1.700 eV per atom, from Ge (space group Fd-3m) and O₂ molecules.", "Magnetism: no moments.", "r²SCAN had relaxed the crystal to 9.31 Å³ per atom.", "Band gap (PBE0): 4.55 eV, direct, at Γ. On this structure r²SCAN's gap is 2.60 eV, and direct. PBE0 is meant for wide gaps. In our tests, those that it put under 5 eV were 0.5 eV too wide on average, though ZnO's and AgCl's were a little too narrow."]}, "run_times": {"this_calculation": ["r²SCAN single point, 4 runs (6 atoms): from 1 s (108 k-points) to 9 s (160 k-points, spin-polarised) on 4 vCPUs, summing to 17 s.", "r²SCAN relaxation (6 atoms, 160 k-points, 5 steps): 5 s on 4 vCPUs (AMD EPYC).", "PBE0 relaxation (6 atoms, 108 k-points, 5 steps): 30 s on 16 vCPUs (AMD EPYC).", "r²SCAN single point with band energies, 2 runs (6 atoms, 160 k-points): 2 s (bands at 118 k-points) and 2 s (bands at 3 k-points) on 4 vCPUs.", "PBE0 single point (6 atoms, 200 k-points): 5 s on 16 vCPUs (AMD EPYC).", "Together these used 11 vCPU-minutes."]}}